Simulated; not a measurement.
{"formula": "HfTi4In", "space_group": "Cmmm", "property": "magnetocrystalline anisotropy and orbital moments", "method": {"name": "r²SCAN with spin–orbit coupling, in the projected form, by second variation, summed by tetrahedra", "program": "dft", "known_error": "On 20 ferromagnetic metals in our tests, given their measured structures and orders, it had the measured easy direction for 16 and the anisotropy constant within a factor of two for 10, but another order can reverse its sign. r²SCAN has no unique form for spins that can tilt. On 60 random magnets with small cells, in the DFT code but with smearing, older PAW data and coarser k-meshes, the spin–orbit part in its multicollinear form, which we trust less, differed from the projected form's by a median of 21%, and had the other sign for 6. In the projected form, second variation came within 10% of self-consistent runs for 56 of the 58 of those that had both."}, "notes": ["With so heavy an element, second variation can be a third off a self-consistent result.", "The anisotropy is for 0 K, and includes the dipolar energy. We haven't tested the orbital moments against measurements.", "The remaining notes are on the crystal's structure and ground state.", "r²SCAN can give a metal moments that are too large, or that the real one lacks, and can choose the wrong order."], "structure": {"cell": {"a": 4.371, "b": 12.205, "c": 4.227}, "sites": [["Hf", "2a", 0, 0, 0], ["Ti", "4i", 0, 0.3232, 0], ["Ti", "4j", 0, 0.171, 0.5], ["In", "2c", 0.5, 0, 0.5]], "relaxed_in": "r²SCAN", "starting_structure": "a calculated one from the Alexandria database"}, "values": {"anisotropy_constant_MJ_per_m3": 0.4, "anisotropy_energy_meV_per_magnetic_atom": 0.07, "easy_axis": "a", "hard_axis": "b", "direction_is_clear_of_the_k_point_error": true, "orbital_moments_μB": {"spins along a": {"Ti1": -0.011, "Ti2": -0.03}, "spins along c": {"Ti1": -0.026, "Ti2": -0.011}}}, "ground_state": {"method": "r²SCAN", "program": "dft", "energy_above_hull_meV_per_atom": 45, "magnetic_order": "antiferromagnetic"}, "notes_on_the_results": {"notes": ["In the calculated order, spins are opposed in all of the Ti1–Ti1 pairs at 2.82 Å and in all of the Ti2–Ti2 pairs at 2.91 Å. An element's sites are numbered as they come in the structure. The real crystal's pattern can be another.", "Spin–orbit coupling is added to the collinear state by second variation. In r²SCAN the spin moments within atomic spheres are Ti1 ±0.53, Ti2 ±0.64 μB.", "The easiest direction is a. Spins along c cost 0.070 meV per magnetic atom more, and along b, the hardest, 0.101. The barrier between the first two is K = 0.398 MJ/m³, to within about 0.061 from the k-points and how they are summed.", "In meV per magnetic atom, the energy along c less that along a is made of +0.061 from spin–orbit coupling in second variation with smearing, +0.014 from removing the smearing and −0.004 from the dipolar fields between the atoms (without a sample's shape). Half the change in each element's spin–orbit energy is Hf +0.068, Ti −0.006, In +0.003. That splits what two elements cause together equally between them, and would add up to the first part if second order were exact.", "Orbital moments are means over a site's atoms, projected on orthogonalised (Löwdin) atomic orbitals, in second variation, and positive where parallel to the atom's spin.", "The dipolar part is summed over the spin density of the run without spin–orbit coupling. It leaves out each atom's field on itself, taking an atom to be all the points that lie nearest to it. With touching spheres as the atoms, it would be −0.005 meV per magnetic atom, in place of −0.004.", "In its projected form, r²SCAN sees the spin density only along the direction that is being tested, so a tilt of the spins away from that direction has no exchange field.", "The finest k-mesh has 2,592 points. The directions' energies are summed on it by tetrahedra, which have no smearing but converge more slowly with the k-mesh. The density, the spin and orbital moments and the elements' shares have a Gaussian smearing of 0.1 eV. The PAW data and the cutoff, of 396 eV, are the defaults of the DFT code.", "The remaining notes are on the crystal's structure and ground state.", "The crystal's relaxation began in space group C2/m with 6 atoms in the primitive cell, and ended within 0.03 Å of the higher symmetry of space group Cmmm."]}, "run_times": {"this_property": ["r²SCAN single point (6 atoms, 324 k-points, spin-polarised): 15 s on 4 vCPUs (Intel Xeon).", "NumPy and SciPy, dipolar sum over the spin density: 2 s on 4 vCPUs (Intel Xeon).", "r²SCAN single point with force-theorem magnetic anisotropy, continued from the converged state (6 atoms, 324 k-points, 2,592-point k-mesh for the non-self-consistent bands, spin-polarised): 1.8 min on 4 vCPUs (Intel Xeon).", "Together these used 8.1 vCPU-minutes."]}}